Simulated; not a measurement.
{"series": "The ions of PtX4, in the gas", "what_changes": "the ligand X", "about": "These values are gathered from the members' own records, and the series may have further members that aren't given here. A pair of members is compared in the methods that have both. The methods disagree on it if two put it in opposite orders, each by more than any stated margin, and it's otherwise too close to tell if one is within that margin. Signs are counted likewise. A percentage is null where the mean size is within the margin. Agreement between methods doesn't show that they're right.", "quantities": [{"quantity": "the vertical ionisation energy, in eV", "methods_and_checks": ["Single points in PySCF, in a triple-zeta basis with diffuse functions (quadruple zeta for CCSD(T)), on ωB97X-D3(BJ) structures, with a shared spin–orbit shift and, unless the value is vertical, zero-point energy. A member may never have been made. The check that follows covers only the members that are marked as within it. On 24 measured vertical ionisation energies of transition metals' compounds (d⁰ and d¹⁰ halides and oxides, metallocenes and two carbonyls), ωB97M-V is off by a mean of 0.22 eV (2.3%), which passes the limit of 5% that was set beforehand, as do its trends."], "members": [{"member": "PtF4 (X = F)", "note": "CCSD(T) is unsure, since its triples move it by 0.63 eV for this value.", "ωB97M-V": 12.98, "PBE0-D3(BJ)": 12.64, "r²SCAN-D4": 12.11, "B2GP-PLYP-D3(BJ)": 12.48, "CCSD(T)": 12.81}, {"member": "PtCl4 (X = Cl)", "note": "In B2GP-PLYP-D3(BJ), PtCl4⁺ at the neutral's structure slid away from the electronic state that it started in.", "ωB97M-V": 10.83, "PBE0-D3(BJ)": 10.55, "r²SCAN-D4": 10.18, "B2GP-PLYP-D3(BJ)": 10.96, "CCSD(T)": 10.99}, {"member": "PtBr4 (X = Br)", "note": "The singlet of PtBr4 lies too close to its triplet to be sure of its spin.", "ωB97M-V": 9.64, "PBE0-D3(BJ)": 9.65, "r²SCAN-D4": 9.38, "B2GP-PLYP-D3(BJ)": 9.91, "CCSD(T)": 9.87}, {"member": "PtI4 (X = I)", "note": "The spin–orbit shift, which is only rough for a transition metal's ions, is 0.38 eV for this value. In PBE0-D3(BJ) and r²SCAN-D4, PtI4⁺ at the neutral's structure slid away from the electronic state that it started in.", "ωB97M-V": 8.53, "PBE0-D3(BJ)": 8.33, "r²SCAN-D4": 8.19, "B2GP-PLYP-D3(BJ)": 8.5, "CCSD(T)": 8.5}], "agreement": {"margin": 0.05, "all methods": {"on_each_member's_sign": {"agree": 4, "disagree": 0}, "on_each_pair's_order": {"agree": 6, "disagree": 0}}, "PBE0-D3(BJ) against ωB97M-V": {"on_each_member's_sign": {"agree": 4, "disagree": 0}, "on_each_pair's_order": {"agree": 6, "disagree": 0}, "mean_difference": -0.202, "mean_absolute_difference_as_percent_of_the_mean_size": 2.0, "mean_absolute_difference_in_changes_between_members_as_percent_of_their_mean_size": 7.8}, "r²SCAN-D4 against ωB97M-V": {"on_each_member's_sign": {"agree": 4, "disagree": 0}, "on_each_pair's_order": {"agree": 6, "disagree": 0}, "mean_difference": -0.53, "mean_absolute_difference_as_percent_of_the_mean_size": 5.1, "mean_absolute_difference_in_changes_between_members_as_percent_of_their_mean_size": 14.7}, "B2GP-PLYP-D3(BJ) against ωB97M-V": {"on_each_member's_sign": {"agree": 4, "disagree": 0}, "on_each_pair's_order": {"agree": 6, "disagree": 0}, "mean_difference": -0.0325, "mean_absolute_difference_as_percent_of_the_mean_size": 2.2, "mean_absolute_difference_in_changes_between_members_as_percent_of_their_mean_size": 17.0}, "CCSD(T) against ωB97M-V": {"on_each_member's_sign": {"agree": 4, "disagree": 0}, "on_each_pair's_order": {"agree": 6, "disagree": 0}, "mean_difference": 0.0475, "mean_absolute_difference_as_percent_of_the_mean_size": 1.4, "mean_absolute_difference_in_changes_between_members_as_percent_of_their_mean_size": 9.6}}}, {"quantity": "the adiabatic ionisation energy, in eV", "methods_and_checks": ["Single points in PySCF, in a triple-zeta basis with diffuse functions (quadruple zeta for CCSD(T)), on ωB97X-D3(BJ) structures, with a shared spin–orbit shift and, unless the value is vertical, zero-point energy. A member may never have been made. Each ion has the lowest form that any start reached. Other isomers weren't searched for, and may lie lower. The check that follows covers only the members that are marked as within it. On 23 measured adiabatic ionisation energies of transition metals' compounds (small oxides, carbonyls, Cp compounds and three monofluorides), ωB97M-V is off by a mean of 0.22 eV (2.9%), which passes the limit of 5% that was set beforehand, as do its trends."], "members": [{"member": "PtF4 (X = F)", "ωB97M-V": 12.78, "PBE0-D3(BJ)": 12.46, "r²SCAN-D4": 12.04, "B2GP-PLYP-D3(BJ)": 12.41, "CCSD(T)": 12.7}, {"member": "PtCl4 (X = Cl)", "note": "PtCl4⁺ has 1 stretched or broken Pt–Cl bond (3.35 Å) and 1 new Cl–Cl contact at a bonding distance (1.98 Å). So this value isn't comparable with an intact ion's. The methods disagree on the spin of PtCl4⁺: the quartet is lower in r²SCAN-D4, by up to 0.35 eV. The relaxed PtCl4⁺ is taken as the doublet in every method. In r²SCAN-D4 the adiabatic ionisation energy is above the vertical one, by up to 0.71 eV in electronic energy, which a method's own lowest structures and states couldn't give. These are single points on ωB97X-D3(BJ)'s, so at least one of the two values is poor there.", "ωB97M-V": 10.24, "PBE0-D3(BJ)": 10.54, "r²SCAN-D4": 10.85, "B2GP-PLYP-D3(BJ)": 10.64, "CCSD(T)": 10.44}, {"member": "PtBr4 (X = Br)", "note": "The methods disagree on the spin of PtBr4⁺: the doublet is lower in ωB97M-V, by up to 0.20 eV. The relaxed PtBr4⁺ is taken as the quartet in every method. The singlet of PtBr4 lies too close to its triplet to be sure of its spin.", "ωB97M-V": 9.41, "PBE0-D3(BJ)": 9.45, "r²SCAN-D4": 9.47, "B2GP-PLYP-D3(BJ)": 9.72, "CCSD(T)": 9.57}, {"member": "PtI4 (X = I)", "note": "PtI4⁺ has 2 new I–I contacts at a bonding distance (2.63, 2.95 Å). So this value isn't comparable with an intact ion's.", "ωB97M-V": 7.99, "PBE0-D3(BJ)": 8.27, "r²SCAN-D4": 8.73, "B2GP-PLYP-D3(BJ)": 8.38, "CCSD(T)": 8.07}], "agreement": {"margin": 0.05, "all methods": {"on_each_member's_sign": {"agree": 4, "disagree": 0}, "on_each_pair's_order": {"agree": 6, "disagree": 0}}, "PBE0-D3(BJ) against ωB97M-V": {"on_each_member's_sign": {"agree": 4, "disagree": 0}, "on_each_pair's_order": {"agree": 6, "disagree": 0}, "mean_difference": 0.075, "mean_absolute_difference_as_percent_of_the_mean_size": 2.3, "mean_absolute_difference_in_changes_between_members_as_percent_of_their_mean_size": 13.8}, "r²SCAN-D4 against ωB97M-V": {"on_each_member's_sign": {"agree": 4, "disagree": 0}, "on_each_pair's_order": {"agree": 6, "disagree": 0}, "mean_difference": 0.167, "mean_absolute_difference_as_percent_of_the_mean_size": 5.3, "mean_absolute_difference_in_changes_between_members_as_percent_of_their_mean_size": 32.8}, "B2GP-PLYP-D3(BJ) against ωB97M-V": {"on_each_member's_sign": {"agree": 4, "disagree": 0}, "on_each_pair's_order": {"agree": 6, "disagree": 0}, "mean_difference": 0.183, "mean_absolute_difference_as_percent_of_the_mean_size": 3.6, "mean_absolute_difference_in_changes_between_members_as_percent_of_their_mean_size": 15.7}, "CCSD(T) against ωB97M-V": {"on_each_member's_sign": {"agree": 4, "disagree": 0}, "on_each_pair's_order": {"agree": 6, "disagree": 0}, "mean_difference": 0.09, "mean_absolute_difference_as_percent_of_the_mean_size": 1.3, "mean_absolute_difference_in_changes_between_members_as_percent_of_their_mean_size": 6.1}}}, {"quantity": "the adiabatic electron affinity, in eV", "methods_and_checks": ["Single points in PySCF, in a triple-zeta basis with diffuse functions (quadruple zeta for CCSD(T)), on ωB97X-D3(BJ) structures, with a shared spin–orbit shift and, unless the value is vertical, zero-point energy. A member may never have been made. Each ion has the lowest form that any start reached. Other isomers weren't searched for, and may lie lower. The check that follows covers only the members that are marked as within it. On 36 measured adiabatic electron affinities of transition metals' compounds (mostly oxides and carbonyls, with only two halides), ωB97M-V is off by a mean of 0.20 eV (9.8%), which passes the limit of 12% that was set beforehand, as do its trends."], "members": [{"member": "PtF4 (X = F)", "ωB97M-V": 5.34, "PBE0-D3(BJ)": 5.07, "r²SCAN-D4": 4.74, "B2GP-PLYP-D3(BJ)": 5.26, "CCSD(T)": 5.37}, {"member": "PtCl4 (X = Cl)", "ωB97M-V": 5.4, "PBE0-D3(BJ)": 4.96, "r²SCAN-D4": 4.71, "B2GP-PLYP-D3(BJ)": 4.95, "CCSD(T)": 5.25}, {"member": "PtBr4 (X = Br)", "note": "The singlet of PtBr4 lies too close to its triplet to be sure of its spin.", "ωB97M-V": 5.04, "PBE0-D3(BJ)": 4.59, "r²SCAN-D4": 4.37, "B2GP-PLYP-D3(BJ)": 4.48, "CCSD(T)": 4.85}, {"member": "PtI4 (X = I)", "ωB97M-V": 4.59, "PBE0-D3(BJ)": 4.21, "r²SCAN-D4": 3.99, "B2GP-PLYP-D3(BJ)": 4.14, "CCSD(T)": 4.4}], "agreement": {"margin": 0.05, "all methods": {"on_each_member's_sign": {"agree": 4, "disagree": 0}, "on_each_pair's_order": {"agree": 5, "disagree": 1}}, "PBE0-D3(BJ) against ωB97M-V": {"on_each_member's_sign": {"agree": 4, "disagree": 0}, "on_each_pair's_order": {"agree": 5, "disagree": 1}, "mean_difference": -0.385, "mean_absolute_difference_as_percent_of_the_mean_size": 7.6, "mean_absolute_difference_in_changes_between_members_as_percent_of_their_mean_size": 22.0}, "r²SCAN-D4 against ωB97M-V": {"on_each_member's_sign": {"agree": 4, "disagree": 0}, "on_each_pair's_order": {"agree": 5, "disagree": 0, "too_close_to_tell": 1}, "mean_difference": -0.64, "mean_absolute_difference_as_percent_of_the_mean_size": 12.6, "mean_absolute_difference_in_changes_between_members_as_percent_of_their_mean_size": 12.5}, "B2GP-PLYP-D3(BJ) against ωB97M-V": {"on_each_member's_sign": {"agree": 4, "disagree": 0}, "on_each_pair's_order": {"agree": 5, "disagree": 1}, "mean_difference": -0.385, "mean_absolute_difference_as_percent_of_the_mean_size": 7.6, "mean_absolute_difference_in_changes_between_members_as_percent_of_their_mean_size": 52.7}, "CCSD(T) against ωB97M-V": {"on_each_member's_sign": {"agree": 4, "disagree": 0}, "on_each_pair's_order": {"agree": 5, "disagree": 1}, "mean_difference": -0.125, "mean_absolute_difference_as_percent_of_the_mean_size": 2.7, "mean_absolute_difference_in_changes_between_members_as_percent_of_their_mean_size": 25.6}}}, {"quantity": "the peak of the total cross section for ionisation by electrons, in Å²", "methods_and_checks": ["The binary-encounter-Bethe (BEB) model, on PySCF's Hartree–Fock orbitals with its threshold moved to DFT's ionisation energy, or on G₀W₀'s levels from ωB97X-D3(BJ). Both have core potentials beyond Ne. On 1 measured peak cross section of a transition metal's compound, BEB on Hartree–Fock's levels is off by 0.30 Å² (2.0%), but that is too few to judge."], "members": [{"member": "PtF4 (X = F)", "BEB on Hartree–Fock's levels": 7.54, "BEB on G₀W₀'s levels": 9.78}, {"member": "PtCl4 (X = Cl)", "BEB on Hartree–Fock's levels": 15.9, "BEB on G₀W₀'s levels": 19.5}, {"member": "PtBr4 (X = Br)", "note": "The singlet of PtBr4 lies too close to its triplet to be sure of its spin.", "BEB on Hartree–Fock's levels": 19.4, "BEB on G₀W₀'s levels": 23.6}, {"member": "PtI4 (X = I)", "BEB on Hartree–Fock's levels": 24.7, "BEB on G₀W₀'s levels": 29.1}], "agreement": {"BEB on G₀W₀'s levels against BEB on Hartree–Fock's levels": {"on_each_member's_sign": {"agree": 4, "disagree": 0}, "on_each_pair's_order": {"agree": 6, "disagree": 0}, "mean_difference": 3.61, "mean_absolute_difference_as_percent_of_the_mean_size": 21.4, "mean_absolute_difference_in_changes_between_members_as_percent_of_their_mean_size": 12.9}}}, {"quantity": "the mean static electronic polarisability, in Å³", "methods_and_checks": ["ωB97M-V without its VV10 term, in PySCF, with all electrons in x2c-TZVPPall and diffuse functions. The polarisability is the electronic part alone, from the dipole in small static fields. The check that follows covers only the members that are marked as within it. On 16 measured polarisabilities (of hydrides, halides, three metallocenes and OsO4), ωB97M-V is off by a mean of 0.31 Å³ (3.6%), which passes the limit of 6% that was set beforehand, as do its trends."], "members": [{"member": "PtF4 (X = F)", "ωB97M-V": 6.58}, {"member": "PtCl4 (X = Cl)", "ωB97M-V": 21.9}, {"member": "PtBr4 (X = Br)", "note": "The singlet of PtBr4 lies too close to its triplet to be sure of its spin.", "ωB97M-V": 40.0}, {"member": "PtI4 (X = I)", "ωB97M-V": 34.6}]}]}